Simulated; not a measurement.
{"formula": "C12H8CuN2O4", "space_group": "C2/c", "property": "Bader charges", "method": {"name": "r²SCAN+rVV10, with Bader's analysis of the density", "program": "our DFT code", "known_error": "In our tests on over 100 crystals, our DFT code's and VASP's mean charges of an element differed by 0.01 e in the median, and by about 0.3 e at most, in perchlorates, where our DFT code's match a calculation with all the electrons."}, "notes": ["Sites are numbered by element in the order of the structure's list, and are given only where an element's atoms differ by 0.05 e or more.", "A Bader charge is not an oxidation state: in a salt it's usually smaller, and in an alloy it also counts how the atoms share the space.", "Our own script averages the atoms' charges, and gives any maximum of the density on a bond between two like atoms of a non-metal or metalloid to those atoms.", "The remaining notes are on the crystal's structure and ground state.", "r²SCAN binds monovalent Cu in oxides too weakly against divalent Cu and the metal, by about 0.1 eV for each Cu atom in our test against measurement. So it makes Cu₂O unstable against CuO and Cu, though the real one is stable.", "Without a U, the gap in r²SCAN+rVV10 of a compound with moments on an open d shell can be several times too narrow.", "r²SCAN+rVV10 can choose the wrong magnetic order, or give one to a crystal that really has none."], "values": {"mean_charges_e": {"N": -1.34, "H": 0.12, "Cu": 1.17, "C": 0.46, "O": -1.23}, "charges_of_unlike_sites_e": {"C1": -0.01, "C2": -0.03, "C3": 0.5, "C4": -0.01, "C5": 0.53, "C6": -0.01, "C7": 1.76}, "mean_basin_volumes_Å3": {"N": 12.2, "H": 5.7, "Cu": 11.2, "C": 9.0, "O": 16.4}}, "structure": {"cell": {"a": 7.452, "b": 13.598, "c": 10.144, "beta": 91.86}, "sites": [["N", "4e", 0, 0.0745, 0.25], ["N", "4e", 0, 0.7943, 0.25], ["H", "4e", 0, 0.3529, 0.25], ["H", "4e", 0, 0.5113, 0.25], ["H", "8f", 0.1279, 0.211, 0.9323], ["H", "8f", 0.1318, 0.3956, 0.9419], ["H", "8f", 0.156, 0.2631, 0.4307], ["Cu", "4e", 0, 0.936, 0.25], ["C", "4e", 0, 0.2732, 0.25], ["C", "4e", 0, 0.5909, 0.25], ["C", "8f", 0.0712, 0.2557, 0.853], ["C", "8f", 0.0727, 0.3575, 0.8573], ["C", "8f", 0.0846, 0.1206, 0.3494], ["C", "8f", 0.087, 0.2225, 0.3527], ["C", "8f", 0.1701, 0.0495, 0.4474], ["O", "8f", 0.1586, 0.0413, 0.9114], ["O", "8f", 0.2412, 0.0793, 0.5513]], "relaxed_in": "r²SCAN+rVV10", "starting_structure": "a measured one from the Crystallography Open Database"}, "ground_state": {"method": "r²SCAN+rVV10", "program": "our DFT code", "energy_above_hull_meV_per_atom": 231, "magnetic_order": "antiferromagnetic"}, "run_times": {"this_property": ["Our DFT code, r²SCAN+rVV10 single point with Bader charges (54 atoms, 81 k-points, spin-polarised): 1.9 min on 16 vCPUs (AMD EPYC)."]}}